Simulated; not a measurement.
{"formula": "KHC4O4Cl2", "space_group": "P1", "property": "elastic stiffness", "method": {"name": "r²SCAN, from the stresses under strains of about 1% with the atoms relaxed, at 0 K", "program": "dft", "known_error": "In our tests of r²SCAN on semiconductors and insulators without moments, the bulk modulus was typically 6% from the measured one (167 crystals), and the shear modulus 4%, mostly too high (57)."}, "notes": ["The constants are the independent ones, in Voigt's notation, with x along a and y in the plane of a and b.", "The first three moduli are a polycrystal's, as Hill's means of Reuss's and Voigt's bounds, and they give the sound speeds and the Debye temperature. The hydrostatic bulk modulus is a single crystal's, in the limit of zero pressure. The minimum conductivity is Cahill's estimate of what vibrations alone would carry in the same solid fully disordered, at high temperature, and isn't the crystal's.", "An elastically stable crystal can still have unstable vibrations.", "The remaining notes are on the crystal's structure and ground state.", "The gap in r²SCAN is typically 20 to 30% too narrow, by our tests."], "caution": "Some of these results are doubtful; see the notes after them.", "structure": {"cell": {"a": 5.086, "b": 7.863, "c": 8.936, "alpha": 81.29, "beta": 84.57, "gamma": 89.57}, "sites": [["K", "1a", 0, 0, 0], ["K", "1a", 0.3991, 0.3066, 0.7583], ["H", "1a", 0.2245, 0.6564, 0.8742], ["H", "1a", 0.6985, 0.1508, 0.3627], ["C", "1a", 0.5009, 0.387, 0.1943], ["C", "1a", 0.5196, 0.7957, 0.7498], ["C", "1a", 0.5527, 0.2074, 0.1601], ["C", "1a", 0.6453, 0.5259, 0.1319], ["C", "1a", 0.756, 0.7854, 0.6394], ["C", "1a", 0.8463, 0.1087, 0.6036], ["C", "1a", 0.8855, 0.5167, 0.0202], ["C", "1a", 0.8986, 0.9252, 0.5756], ["O", "1a", 0.4034, 0.6479, 0.7989], ["O", "1a", 0.4471, 0.9336, 0.7876], ["O", "1a", 0.4712, 0.1573, 0.05], ["O", "1a", 0.6738, 0.1043, 0.2592], ["O", "1a", 0.7247, 0.2031, 0.5053], ["O", "1a", 0.9336, 0.1563, 0.7153], ["O", "1a", 0.9537, 0.3736, 0.9892], ["O", "1a", 0.9973, 0.6607, 0.9678], ["Cl", "1a", 0.1684, 0.9119, 0.4482], ["Cl", "1a", 0.2301, 0.3946, 0.3223], ["Cl", "1a", 0.5629, 0.7249, 0.1795], ["Cl", "1a", 0.8376, 0.5851, 0.5934]], "relaxed_in": "r²SCAN", "starting_structure": "a measured one from the Crystallography Open Database"}, "values": {"bulk_modulus_GPa": 20.3, "shear_modulus_GPa": 8.2, "young_modulus_GPa": 21.6, "poisson_ratio": 0.32, "elastically_stable": true, "elastic_constants_GPa": {"C11": 24.5, "C12": 17.0, "C13": 18.6, "C22": 44.8, "C23": 14.4, "C33": 29.4, "C44": 10.2, "C55": 15.1, "C66": 9.9, "C14": 0.0, "C15": -6.8, "C16": 2.3, "C24": 0.3, "C25": -5.7, "C26": 4.4, "C34": 2.2, "C35": -1.5, "C36": 1.3, "C45": -0.8, "C46": -6.1, "C56": -1.1}, "density_g_per_cm3": 2.11, "hydrostatic_bulk_modulus_GPa": 18.6, "bulk_modulus_bounds_GPa": [18.6, 22.1], "shear_modulus_bounds_GPa": [6.0, 10.3], "universal_anisotropy_index": 3.7, "bulk_over_shear_modulus": 2.5, "young_moduli_along_x_y_z_GPa": [9.2, 31.4, 13.4], "linear_compressibilities_along_x_y_z_per_TPa": [30.6, 11.1, 12.0], "longitudinal_sound_speed_km_per_s": 3.85, "transverse_sound_speed_km_per_s": 1.97, "mean_sound_speed_km_per_s": 2.2, "debye_temperature_K": 268, "minimum_lattice_thermal_conductivity_W_per_m_K": 0.72}, "ground_state": {"method": "r²SCAN", "program": "dft", "energy_above_hull_meV_per_atom": 246, "magnetic_order": "none"}, "notes_on_the_results": {"notes": ["The crystal is so anisotropic that its polycrystal's shear modulus, and what follows from that, is only a rough guide."]}, "run_times": {"this_property": ["r²SCAN relaxation in a fixed cell for the elastic constants, 13 runs (24 atoms, 60 k-points): from 16 s (1 step) to 72 s (10 steps) on 16 vCPUs (AMD EPYC), summing to 11 min."]}}